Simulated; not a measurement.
{"formula": "Sr2YMn3O8", "space_group": "P4/mmm", "property": "magnetic moments under pressure", "method": {"name": "r²SCAN+U (U = 1.7 eV on Mn), from cells of slightly less and more volume with the shape and atoms relaxed, at 0 K", "program": "dft", "known_error": "In our tests of r²SCAN on three strongly magnetic metals, the net moment's fall with pressure was within 12% of the measured one in two of them, but three times too small in YFe₂, and in 29 crystals whose d ln m/d ln V was 1 or more, another meta-GGA found no magnetic order in half, and typically differed by a factor of two in the rest."}, "notes": ["The remaining notes are on the crystal's structure and ground state.", "r²SCAN+U can choose the wrong magnetic order, or give one to a crystal that really has none."], "caution": "The crystal's structure or ground state is in some doubt; see the notes after the results.", "structure": {"cell": {"a": 3.859, "c": 11.488}, "sites": [["Sr", "2g", 0, 0, 0.3439], ["Y", "1a", 0, 0, 0], ["Mn", "1d", 0.5, 0.5, 0.5], ["Mn", "2h", 0.5, 0.5, 0.158], ["O", "2e", 0, 0.5, 0.5], ["O", "2h", 0.5, 0.5, 0.3298], ["O", "4i", 0, 0.5, 0.1223]], "relaxed_in": "r²SCAN+U (U = 1.7 eV on Mn)", "starting_structure": "a guess, made by putting other elements into a known structure and scaling its cell"}, "values": {"log_moment_slope_with_log_volume": 0.29, "hydrostatic_bulk_modulus_GPa": 139}, "ground_state": {"method": "r²SCAN+U", "program": "dft", "energy_above_hull_meV_per_atom": 16, "magnetic_order": "antiferromagnetic", "kind_of_order_is_decided_in_this_method": false}, "notes_on_the_results": {"notes": ["With 2% less and more volume (steps of 0.02 in ln V), and the shape and atoms relaxed, in the same magnetic order, the pressure changes by +2.89 and −2.67 GPa, which is a bulk modulus of 139 GPa. Each 1% of volume changes a by 0.24% and c by 0.52%.", "The integral of the spin density's size, which is 0.90 μB per atom, changes by −0.58% when squeezed and by +0.60% when stretched, so d ln m/d ln V is 0.29.", "The remaining notes are on the crystal's structure and ground state.", "The Mn ions lie on a symmetry axis and, by a rough count from the net moment, may have their d level partly filled, and no run started from a Jahn–Teller distortion that alternates from ion to ion. So r²SCAN+U could have missed a gap that needs such a distortion, or an order of the orbitals or charges.", "The crystal comes out as a metal with its U, which suits insulators: a U favours moments, and an order of charges or orbitals that would open a gap can be missed."]}, "run_times": {"this_property": ["r²SCAN+U relaxation in a fixed cell, 5 runs (28 atoms, 324 k-points, spin-polarised): from 64 s (2 steps) to 96 s (4 steps) on 16 vCPUs (AMD EPYC), summing to 6.6 min."]}}